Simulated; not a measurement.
{"formula": "Cu2PdF6", "space_group": "C2/c", "property": "Bader charges", "method": {"name": "r²SCAN+U (U = 3 eV on Cu), with Bader's analysis of the density", "program": "our DFT code", "known_error": "In our tests on over 100 crystals, our DFT code's and VASP's mean charges of an element differed by 0.01 e in the median, and by about 0.3 e at most, in perchlorates, where our DFT code's match a calculation with all the electrons."}, "notes": ["Sites are numbered by element in the order of the structure's list, and are given only where an element's atoms differ by 0.05 e or more.", "A Bader charge is not an oxidation state: in a salt it's usually smaller, and in an alloy it also counts how the atoms share the space.", "Our own script averages the atoms' charges, and gives any maximum of the density on a bond between two like atoms of a non-metal or metalloid to those atoms.", "The remaining notes are on the crystal's structure and ground state.", "In our tests on five chlorides and bromides, the gap in r²SCAN with a U was up to 1.5 eV too narrow. We have tested no fluoride, whose gap may be several eV too narrow.", "r²SCAN+U can choose the wrong magnetic order, or give one to a crystal that really has none.", "Where Cu is beyond divalent, the gap and the moments can be false: r²SCAN with a U gave both to LaCuO₃, whose films are paramagnetic metals (Wang et al., arXiv:2504.07369, 2025)."], "caution": "The crystal's structure or ground state is in some doubt; see the notes after the results.", "values": {"mean_charges_e": {"Cu": 1.41, "Pd": 1.2, "F": -0.67}, "charges_of_unlike_sites_e": {"F1": -0.72, "F2": -0.65, "F3": -0.64}, "mean_basin_volumes_Å3": {"Cu": 11.6, "Pd": 16.7, "F": 14.2}}, "structure": {"cell": {"a": 9.18, "b": 9.107, "c": 6.741, "beta": 115.09}, "sites": [["Cu", "8f", 0.1296, 0.1011, 0.1425], ["Pd", "4e", 0, 0.451, 0.25], ["F", "8f", 0.1003, 0.0708, 0.4622], ["F", "8f", 0.1444, 0.3929, 0.7318], ["F", "8f", 0.14, 0.3041, 0.2046]], "relaxed_in": "r²SCAN+U (U = 3 eV on Cu)", "starting_structure": "a calculated one from the Alexandria database"}, "ground_state": {"method": "r²SCAN+U", "program": "our DFT code", "energy_above_hull_meV_per_atom": 118, "magnetic_order": "antiferromagnetic"}, "notes_on_the_results": {"notes": ["The remaining notes are on the crystal's structure and ground state.", "The crystal's relaxation moved far from the starting structure."]}, "run_times": {"this_property": ["Our DFT code, r²SCAN+U single point with Bader charges (36 atoms, 72 k-points, spin-polarised): 69 s on 16 vCPUs (AMD EPYC)."]}}